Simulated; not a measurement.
{"formula": "GeSe2", "space_group": "I-42d", "property": "point defect", "of": {"defect": "Al on Ge's site"}, "method": {"name": "HSE06 supercell at one k-point, with the atoms relaxed from where r²SCAN+rVV10 left them after a search in PBEsol, and corrected for its size, with r²SCAN+rVV10's changes of energy in a larger supercell of 96 atoms", "program": "VASP 6.6.1, with our DFT code for the band gap and the permittivities, and pydefect 0.10.1 for the correction", "known_error": "Only two deep acceptors' levels were checked, which were 0.06 and 0.13 eV deeper than measured; it binds localised holes less deeply than our study in r²SCAN, by up to 2 eV in the widest gaps; those tests had no larger supercell and no relaxation in the hybrid."}, "notes": ["Charges from +1 to −1 were calculated, in a supercell of 48 atoms whose images lie 11.6 Å apart. There, at one mean-value k-point, away from Γ, VASP relaxed nine defect structures with PBEsol, and then, with r²SCAN+rVV10, the best at each charge that the defect held. A relaxation stops, often at its first step in the second functional, once it is predicted to gain under 4 meV more in the first or 8 meV in the second, and that gain is counted. One that runs out of steps may have up to 50 meV left. The size correction (after Kumagai and Oba) uses a static permittivity of 9.4 to 10.5 by axis.", "This Al has no valence electron left to give once the defect's charge is −1, so at +1 the further holes are on the host's atoms, some of which may have formed a new bond. Only the nearest neighbours are listed, so longer bonds may be left out.", "The remaining notes are on the crystal's structure and ground state.", "The gap in r²SCAN+rVV10 is typically 20 to 30% too narrow, by our tests."], "caution": "Some of these results are doubtful; see the notes after them.", "values": {"host_band_gap_eV": 2.45, "stable_charges": null, "transition_levels": [{"charges": "+1/-1", "above_valence_band_eV": null, "below_conduction_band_eV": null}]}, "structure": {"cell": {"a": 5.796, "c": 9.631}, "sites": [["Ge", "4a", 0, 0, 0], ["Se", "8d", 0.2475, 0.25, 0.125]], "relaxed_in": "r²SCAN+rVV10", "starting_structure": "a calculated one from the Materials Project"}, "ground_state": {"method": "r²SCAN+rVV10", "program": "our DFT code", "energy_above_hull_meV_per_atom": 0, "magnetic_order": "none"}, "notes_on_the_results": {"notes": ["VASP then relaxed the perfect cell and four of the defect's structures in HSE06, on the same lattice but without dispersion forces. The perfect cell's atoms moved by up to 0.02 Å, which gained 0.06 eV, and the defect's structures were given the same moves beforehand. The valence-band top is the perfect cell's highest level, moved by r²SCAN's step from its k-point to the true top. The gap of 2.45 eV is HSE06's by our DFT code on r²SCAN's structure, plus the 0.08 eV by which relaxing widened it at the cell's k-point.", "With r²SCAN+rVV10, VASP also relaxed the states that are stable or nearly so in a larger supercell, of 96 atoms whose images lie 15.1 Å apart, and corrected them likewise. That changed their energies by −0.20 eV at +1, −0.02 eV at 0 and −0.01 eV at −1. HSE06 wasn't run in that cell, and its energies at those charges are given the same changes.", "As the Fermi level rises through the gap, the defect's charge seems to go from +1 to −1. (+1/−1) isn't settled: at a charge of 0, the study in r²SCAN, with self-interaction taken out, traps its hole, and the hybrid binds it less than that study does, and by under 0.6 eV if at all, starting from a structure from that study. Whatever that state's energy, the charges +1 and −1 cross 0.32 eV above the valence-band top and 2.13 eV below the conduction-band bottom, so the acceptor level is at least that deep. The charge of +1 may not be stable at all, since the state at a charge of 0 may lie lower.", "Counting from the valence-band top, the study from r²SCAN+rVV10's energies, in HSE06's gap of 2.37 eV on r²SCAN's structure, has (0/−1) at 0.38 eV. That study's energy at a charge of 0 isn't plain r²SCAN's, whose self-interaction tends to spread a carrier. The trapped hole's energy is taken from its orbital, as calculated in the same structure without that carrier.", "At a charge of −1, it has 4 Se at 2.38 Å, where Ge had 4 Se at 2.36 Å. At a charge of +1, it has 4 Se at 2.29 to 2.47 Å, where Ge had 4 Se at 2.36 Å, and lies 0.7 Å off the site, and 2 Se atoms have moved 0.8 to 0.9 Å off their sites.", "The defect's own relaxation in HSE06 gained 0.01 eV at +1 and 0.01 eV at −1. With self-interaction taken out, the study in r²SCAN traps a hole 0.38 eV from the valence-band top, at a charge of 0. Methods can differ by half an eV or more on such a carrier, even on one structure.", "These further numbers aren't settled. A state at a charge of 0 isn't counted, since a carrier is bound less than in r²SCAN with its self-interaction taken out. If it is counted, then by HSE06's own states, at +1, 0 and −1, the metastable (0/−1) lies 0.26 eV above the valence-band top.", "No starting structure put a second hole into the first one's distortion, so a state with two may lie lower than any here, which would deepen its level or add one.", "HSE06 often makes so wide a gap too narrow, by a few tenths of an eV or, in the widest, by over 2 eV, so levels may lie further from one edge or both than is given, and one just inside the true gap may be missed."]}, "run_times": {"this_property": ["Our DFT code, r²SCAN single point, 2 runs (6 atoms): 5 s (75 k-points) and 11 s (245 k-points) on 4 vCPUs (Intel Xeon 6975P-C).", "Our DFT code, r²SCAN single point with band energies, 3 runs (6 atoms): from 4 s (5×5×5 k-mesh, bands at 4 k-points) to 8 s (75 k-points, bands at 29 k-points) on 4 vCPUs, summing to 18 s.", "Our DFT code, HSE06 single point with band energies (6 atoms, 75 k-points, bands at 8 k-points): 40 s on 16 vCPUs (AMD EPYC).", "Our DFT code, r²SCAN DFPT Γ-point phonons, permittivity and Born charges with their ground state (6 atoms, 5×5×5 k-mesh, 5×5×5 k-mesh for the density and further k-points of its own for the field's response): 64 s on 4 vCPUs (Intel Xeon 6975P-C).", "pydefect, finite-size charge corrections, 15 runs: 2 to 3 s each on 4 vCPUs (AMD EPYC), summing to 33 s.", "Its runs, timed or not, include those on the perfect crystal, and the semilocal search for the defect's structures."]}}